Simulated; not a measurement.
{"formula": "Mn3Se4", "space_group": "P-1", "property": "altermagnetism and spin splitting", "method": {"name": "r²SCAN", "program": "dft", "known_error": "Its classing of a given order agreed with a second analysis for all 137 antiferromagnets in our tests, so it is as sure as the calculated order and structure."}, "notes": ["These values belong to the calculated collinear order, which may well not be the real one, and another order would have others.", "The remaining notes are on the crystal's structure and ground state.", "r²SCAN can give a metal moments that are too large, or that the real one lacks, and can choose the wrong order.", "r²SCAN's large moments on Mn made several metals' volumes over 5% too large in our tests."], "caution": "The crystal's structure or ground state is in some doubt; see the notes after the results.", "structure": {"cell": {"a": 3.88, "b": 6.433, "c": 6.755, "alpha": 64.99, "beta": 76.11, "gamma": 84.29}, "sites": [["Mn", "1a", 0, 0, 0], ["Mn", "2i", 0.3147, 0.2932, 0.4634], ["Se", "2i", 0.1086, 0.4485, 0.7535], ["Se", "2i", 0.3885, 0.0325, 0.2634]], "relaxed_in": "r²SCAN", "starting_structure": "a calculated one from the Open Quantum Materials Database"}, "values": {"is_altermagnet": false, "largest_spin_moment_within_a_sphere_μB": 4.22}, "ground_state": {"method": "r²SCAN", "program": "dft", "energy_above_hull_meV_per_atom": 24, "magnetic_order": "antiferromagnetic", "kind_of_order_is_decided_in_this_method": false}, "notes_on_the_results": {"notes": ["In the calculated order, spins are opposed in all of the Mn1–Mn2 pairs at 3.28 Å and in none of the Mn2–Mn2 pairs at 3.41 Å. An element's sites are numbered as they come in the structure. The real crystal's pattern can be another.", "It isn't an altermagnet, since a translation takes one spin's atoms to the other's, which makes the two spins' bands the same at every k-point. None of the orders that were searched is one.", "The remaining notes are on the crystal's structure and ground state.", "The crystal's relaxation began in space group C2/m with 7 atoms in the primitive cell, and didn't keep that symmetry.", "The magnetic order is undecided, since the lowest states are too close to rank with confidence.", "Against the structure on which the magnetic orders were first compared, the lowest one's relaxation strains the crystal by up to 9.0% and shifts atoms by up to 0.18 Å.", "The ground state's bands, in r²SCAN, touch or overlap only slightly, and that functional can close a real gap."]}}